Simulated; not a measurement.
{"formula": "TaRh3", "space_group": "Pm-3m", "property": "a structure, formation energy and energy above competing phases from up to four learned potentials", "method": {"name": "a look by learned potentials, starting from the crystal as relaxed in r²SCAN", "program": "UPET 0.3.1; MACE 0.3.16; ASE 3.30", "run_in": "the learned potential PET-MAD", "as_run": ["Learned potentials relaxed the crystal again, with its symmetry kept, so the structure and all values here come from their relaxations and not from DFT's. They give no moments and no gap. This is PET-MAD's structure."], "in_general": "Up to four learned potentials, and not DFT, relax the crystal, its elements and its likeliest competing phases: PET-MAD 1.6 and PET-OMATPES, which learned r²SCAN, and PET-OMat and MACE-MPA-0, which learned PBE. The first that suits it gives the values. None has dispersion or tells magnetic orders apart. For nine in ten dense, nonmagnetic crystals, volume was within 1% of r²SCAN's, and energy above competing phases within 25 meV per atom. ASE relaxes each structure, and our own scripts compare their energies. A gas is taken as a solid, with a fixed correction to r²SCAN's gas in the potentials that learned that functional."}, "notes": ["potential | learned from | space group | volume (Å³ per atom) | formation energy (eV per atom) | height above the lowest mixture (meV per atom) | height above the formula's lowest other listed structure (meV per atom)", "Fixed settings of the potentials' relaxations of a crystal and its competing phases, unless a run says otherwise: BFGS moves the atoms and the cell together, in steps of up to 0.15 Å, until the forces are under 0.003 eV/Å or ten energies in a row lie within 0.04 meV per atom. It stops after 300 steps, or fewer in a cell of over 20 atoms, and has then settled only if its energy moved by under 2 meV per atom in the last fifth of those steps."], "structure": {"cell": {"a": 3.864}, "sites": [["Ta", "1a", 0, 0, 0], ["Rh", "3c", 0, 0.5, 0.5]], "relaxed_in": "r²SCAN", "starting_structure": "a measured one from the Crystallography Open Database"}, "values": {"volume_in_a_learned_potential_at_its_own_relaxed_structure_in_Å³_per_atom": 14.47, "formation_energy_in_a_learned_potential_at_its_own_relaxed_structures_in_eV_per_atom": -0.654, "energy_above_competing_phases_in_a_learned_potential_at_its_own_relaxed_structures_in_meV_per_atom": -115}, "notes_on_the_results": {"notes": ["Learned potentials relaxed the crystal again, with its symmetry kept, so the structure and all values here come from their relaxations and not from DFT's. They give no moments and no gap. This is PET-MAD's structure.", "Relaxed TaRh₃: space group Pm-3m, 4 atoms in the primitive cell, 14.47 Å³ per atom, 14.05 g/cm³", "{\"group\": \"Pm-3m\", \"cell\": {\"a\": 3.868}, \"sites\": [[\"Ta\", \"1a\", 0, 0, 0], [\"Rh\", \"3c\", 0, 0.5, 0.5]]}", "Neighbours: Ta has 12 Rh at 2.74 Å [cuboctahedron]. Rh has 4 Ta at 2.74 Å and 8 Rh at 2.74 Å [cuboctahedron]. The shortest Ta–Ta distance is 3.87 Å.", "PET-MAD | r²SCAN | Pm-3m | 14.47 | −0.654 | −115 | −1", "PET-OMATPES | r²SCAN | Pm-3m | 14.48 | −0.637 | −98 | 1", "PET-OMat | PBE | Pm-3m | 14.75 | −0.607 | −100 | −4", "MACE-MPA-0 | PBE | Pm-3m | 14.86 | −0.610 | −108 | −12", "Each potential's energies are on its own scale. It relaxed the elements too, and the listed phases that were likeliest to compete: 3 compounds of other formulas and 2 other structures of this formula. In PET-MAD the energy above these competing phases is −115 meV per atom, which is the height above the mixture. The crystal lies within 5 meV per atom of the lowest other listed structure in that potential, which counts as a tie.", "In each potential, the lowest mixture is 62% Ta₃Rh₇ (from Alexandria, space group C2/m) and 38% TaRh₅ (from Alexandria, space group Cmmm), by atoms. In each potential, the formula's lowest other listed structure is TaRh₃ (structure by analogy, space group P6_3/mmc).", "Relaxing the crystal took 2 steps in PET-MAD, 2 steps in PET-OMATPES (from PET-MAD's result), 3 steps in PET-OMat and 3 steps in MACE-MPA-0."]}, "run_times": {"this_calculation": ["The learned potentials MACE-MPA-0, PET-MAD, PET-OMat and PET-OMATPES, relaxation in each, 10 runs: from 11 s (1 atom) to 26 s (12 atoms) on 4 vCPUs (AMD EPYC), summing to 3.5 min."]}}